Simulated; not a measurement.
{"material": "amorphous W₅₉Ni₂₅Ti₉Al₇", "family": "amorphous metals", "design": {"base": "W", "second": "Ni", "second_percent": 25, "third": "Al", "third_percent": 7, "fourth": "Ti", "fourth_percent": 9}, "nominal_atomic_percent": {"Al": 7.0, "Ni": 25.0, "Ti": 9.0, "W": 59.0}, "method": "The learned potential PET-MAD-S 1.6 cooled 6 melts of about 100 atoms (starting temperature 3000 to 3200 K) at 33 to 35 K/ps, with its pressure corrected to DFT's, to 45% of their starting temperature, and then to 300 K in a few ps. r²SCAN then relaxed each glass's atoms and volume at 0 K. So fast a quench leaves more disorder than a real glass has, and the composition may really crystallise or unmix. VASP then calculated the cells in r²SCAN at one k-point, without spin. A cell counts as relaxed if no force is over 0.15 eV/Å. For the moduli, our DFT code relaxed the atoms of each cell further, to a tolerance of 0.01 eV/Å, in r²SCAN at one k-point, at VASP's volume and with spin treated as in VASP. In the cells that gave moduli, no atom moved by more than 0.03 Å. Our DFT code then relaxed the atoms again under each of six strains, at ±1%. A cell gives no moduli if an atom then moves by over 0.15 Å. The cells that stay elastic may be stiffer than the others. A standard error from two or three cells can be far too small. One k-point is coarse for a metal, so a finer mesh could move the moduli either way. The moduli are Voigt's averages, an upper bound. Neighbours are counted within the mean of their solid-angle shells, and their means are over the atoms. The mean bond length averages each kind of bond's median. The formation energy is from the elements' crystals and molecules, whose runs had their own cutoff and k-meshes, with no correction.", "check_against_measurements": {"summary": "Against measurements on amorphous metals, this method's mean error, and its root-mean-square error in a change, were: density 3% high and 9% (31 cases); Young's modulus 9% low and 17% (58 cases, and 2 with no value). Over amorphous materials of all sorts, they were 1% high and 2% for 50 bond lengths, and 1% high and 13% for 53 coordination numbers. No formation energy or thermal conductivity was compared. Magnetisations were compared almost only for alloys rich in Fe, Co and Ni. The spins start parallel, so a dilute alloy can keep a moment here and really be no ferromagnet, as Co₄₅Y₅₅ did, with 0.12 T. Moduli for which DFT relaxed the atoms under strain, as here, weren't compared with measurements. In those that were, a learned potential proposed how the atoms shift, which relaxes them less fully, and so gives stiffer values. So this record's method is probably further below measured moduli, on average, than that comparison shows.", "properties": {"density": {"bar": "missed, with an error in a change of 9%, against a bar of 5.5% and 80% for predicting no change", "least_change_taken_as_resolved": "10%"}, "Young's modulus": {"bar": "unchecked", "least_change_taken_as_resolved": "22%"}}}, "density_g_per_cm3": {"mean": 14.546, "standard_error": 0.031, "cells": 6}, "youngs_modulus_gpa": {"mean": 163.142, "standard_error": 6.43, "cells": 3}, "mean_coordination": {"mean": 12.543, "standard_error": 0.035, "cells": 6}, "mean_bond_length_angstrom": {"mean": 2.771, "standard_error": 0.002, "cells": 6}, "formation_energy_ev_per_atom": {"mean": 0.174, "standard_error": 0.006, "cells": 6}, "reuss_lower_bound_on_youngs_modulus_gpa": 152.981, "neighbours": {"Al": {"Al": {"number": 0.333, "median_distance_angstrom": 2.653}, "Ni": {"number": 3.5, "median_distance_angstrom": 2.47}, "Ti": {"number": 1.19, "median_distance_angstrom": 2.865}, "W": {"number": 7.095, "median_distance_angstrom": 2.804}}, "Ni": {"Al": {"number": 0.98, "median_distance_angstrom": 2.47}, "Ni": {"number": 2.187, "median_distance_angstrom": 2.566}, "Ti": {"number": 1.327, "median_distance_angstrom": 2.63}, "W": {"number": 6.68, "median_distance_angstrom": 2.664}}, "Ti": {"Al": {"number": 0.926, "median_distance_angstrom": 2.865}, "Ni": {"number": 3.685, "median_distance_angstrom": 2.63}, "Ti": {"number": 0.667, "median_distance_angstrom": 3.033}, "W": {"number": 8.0, "median_distance_angstrom": 2.94}}, "W": {"Al": {"number": 0.842, "median_distance_angstrom": 2.804}, "Ni": {"number": 2.831, "median_distance_angstrom": 2.664}, "Ti": {"number": 1.22, "median_distance_angstrom": 2.94}, "W": {"number": 8.169, "median_distance_angstrom": 2.856}}}, "notes_on_the_results": {"remarks": ["Cell 2 gave no elastic constants. An atom moved by over 0.15 Å under a strain of 1%, which doesn't count as elastic.", "Cell 4 gave no elastic constants. An atom moved by over 0.15 Å under a strain of 1%, which doesn't count as elastic.", "Cell 6 gave no elastic constants. An atom moved by over 0.15 Å under a strain of 1%, which doesn't count as elastic."]}, "run_times": ["tight r²SCAN relaxation in our DFT code, 6 runs (98 to 102 atoms): 29 to 83 s each on 16 vCPUs (AMD EPYC).", "r²SCAN relaxations in our DFT code at a strain of each sign, 27 runs (98 to 102 atoms): 56 to 166 s each on 16 vCPUs (AMD EPYC, Intel Xeon)."]}